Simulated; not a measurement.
{"film": "Ru", "face": "Ru(10-15)", "precursor": "Ru(C6H6)(chd)", "co_reactants": ["O3", "H2"], "abbreviations": {"chd": "1,3-cyclohexadiene, C6H8", "C6H6": "benzene, C6H6"}, "about": "A calculated cycle of thermal atomic layer deposition (ALD), in growth on one face of the film itself, so it says nothing of nucleation on another material. Its values are calculated, and use a measurement only where they say so. The precursor and the process may never have been tried, and volatility wasn't calculated. * marks an adsorbed species, (g) a gas and (s) a solid. Formulas show which atoms are joined, and no multiple bonds.", "caveat": "In rev-vdW-DF2's tests of this slab with Cl, CO and an adatom, a finer k-mesh than the energies' moved an energy of adsorption by up to 0.01 eV (0.6%), a wider cell (where the site was the same) by 0.01 eV (0.6%), and more held layers by 0.13 eV (7.0%), where the percentages are of those energies' mean size.", "series": ["Thermal ALD on Ru(10-15) with O3 and then H2, in which the metal's precursor changes", "Thermal ALD on Ru(10-15) from Ru(C6H6)(chd), in which the co-reactant changes", "Thermal ALD from Ru(C6H6)(chd) and O3 and then H2, in which the film or its face changes"], "conditions": "Ru(C6H6)(chd) at 10 Pa for 2 s, then O3 at 100 Pa for 10 s, then H2 at 100 Pa for 10 s, each followed by 5 s in vacuum.", "method": {"slab": "The slab was cut from the crystal at rev-vdW-DF2's lattice (a = 2.711, c = 4.276 Å), and is 7.2 Å thick, with its lowest 50% of atoms held. It has narrow (0001) terraces, between steps of both close-packed sorts.", "dft": "Plane-wave PAW DFT in our DFT code. Each adsorbed fragment and each step was calculated alone on a slab about 11 to 14 Å wide. Learned potentials proposed poses and paths, and rev-vdW-DF2 gave the structures and the adsorbates' harmonic vibrations. r²SCAN+rVV10, optB88-vdW and RPBE are single points on those. optB88-vdW is close kin to rev-vdW-DF2, so their agreement shows little. RPBE has no dispersion, and can leave a molecule unbound on those structures, which acts as a false barrier to its landing, so its kinetics means little for bulky precursors.", "network": "The steps were listed by rule: the loss of each ligand, the scissions of small fragments, chosen transfers of H and of ligands, and the ways to volatile products. A step outside that list may be faster. A metal complex or silane that any of our cycles doses is taken only in the pose in which it lands, even where a step makes it on the face. Some have a form that is lower by 0.2 to about 2 eV, so such a step can be far too slow. A larger ligand breaks down only by the one or two routes that a rough search with the learned potential PET-MAD found easiest, and takes H in one order. That choice matters: for one Ru precursor, adding other cycles' carbon fragments cut the growth 7 to 600 times, and the precursor's own deposition thousands of times.", "rates": "Harmonic transition-state theory, on the adsorbates' own modes less a saddle's lowest, with those under 50 cm⁻¹ raised to that, and ideal gases with their full entropy. There's no tunnelling, and equivalent paths count once. Diffusion and a molecule's landing in its adsorbed state are assumed to have no barrier. An atom joins or leaves a solid, with no barrier, as a bare adatom. On a flat face a lone one usually lies well above the solid, so the last ligand may leave more easily at a real step or island. A metal atom can also do so with one of the face's O, as at a kink, and in a further run with one halogen. Either can give etching, which may or may not be real. Where DFT's layers of a compound film's own elements, or of Al or Zn, gather into islands, atoms also pass straight between those and the solids, which can speed etching as well as growth, though a step's values are a lone adatom's. Other atoms first have to leave theirs.", "simulation": "Our own mean-field rate equations, with 15 sites a nm² and nothing fitted to measurements, ran from the clean face for up to 100 cycles. Residues can go on building up for thousands, so even a growth that isn't marked as still changing may later fall, or stop. By-products never return, one with a metal, Si or B but no C or H leaves no faster than its vapour pressure in that functional allows (where it isn't also a reactant, and the calculated solids and 100 Pa of O2 can make it up; RPBE's is often many powers of ten above the others', and can give false etching), and the face keeps its structure. In a cycle, residues stay on top and block the face, and a solid that their chemical potentials favour is only noted. The precursor was also run by itself, on the steps that all its cycles on this face share, and once more with its metal's carbides, nitrides, oxides and phosphides free to grow and one atomic layer of the film within reach. Any carbon of its own can also become graphite, with no barrier, in a third such run, and in no other. In those three its own O, and its N except on a nitride, are crowded as its other fragments are. No other solid has a surface of its own, so the model can miss the growth of an oxide that ends a real window. The cycles ended sooner only where they repeated exactly, or were very slow to integrate. Any others are marked as still changing if their deposit varied by over 5% plus 0.005 atoms a nm² in the last 30, unless they swing. A swing's mean can depend on the time steps. Bare foreign adatoms that are under 1e-20 a site name no solid, unless the face also holds islands of them, or bare carbon chains.", "crowding": "A fragment's binding weakens as in DFT's layers of it, or of one with the same two or more atoms other than H, and steeply beyond the densest, which a small cell can make too sharp for a large ligand. Any other, and NH3, is raised by the layer's spreading pressure times its van der Waals footprint, and if it's volatile by at most its binding. Any attraction in DFT's layers is left out, unless single atoms gather into islands. A gas with a calculated vapour pressure counts as volatile above 1e-4 Pa, a sharp switch that can itself start or stop the growth. Only this cycle's own layers lend their curves, so another cycle on this face may crowd the same fragment differently. A molecule that may lie on top of the layer takes almost no room, so one that evaporates slowly can pile up past a layer. A metal complex's saddle is raised as its reactants are, and any other by the mean of its two sides. There are no hydrogen bonds between unlike species, so NH3 and H2O are hindered too much. In 5678 of our rev-vdW-DF2 calculations of a fragment or a saddle in a layer of another, made after this rule was chosen, the mean rise was 0.52 eV, and 0.80 eV by this rule, whose mean error was 0.50 eV (77% of the rises' mean size). 40% of those layers were of O, CO, Cl or F, and 75% on pure metals. A full layer can jam, since a step's products need their whole size in it, which can give a false lack of growth. Growth can be very sensitive to those sizes: making one residue 7% smaller cut one cycle's a hundredfold, and giving fragments that differ only in H their own sizes, in place of one, moved some onsets by over 200 K, in several functionals alike. The model also assumes that H crowds only H, that bare metal atoms crowd only each other, that a co-reactant's own O, N, halogen, Si, B, Al or Zn species crowd only each other (but for O beside a halide or oxide precursor), and that all the rest crowd each other. In DFT's layers those groups do crowd each other. The assumption stands in for a real layer's defects and for reactions on top of it, so the groups' amounts can add up to more than a real face holds. One further run has a single group. Where a layer was calculated in two cells, and its lone fragment binds more strongly in the wider one than in the narrower, that gain is left out, as is any smaller repulsion. Here an adsorbed metal atom with two or more O and nothing else is crowded as those O are, since by its footprint it would take the place of a layer of O. DFT's few cells of such oxides among O crowd them less than that, so their escape may be underestimated."}, "checks_against_measurements": ["This model missed our pass mark against published processes (70% of each outcome right, and temperatures within 50 K, better than guessing their median and 75% in order). So did an earlier version, whose cases guided its changes. It ran at its own doses, on flat faces, and is fitted to no case, but wasn't built blind to any. Growth counted, self-limited or not, at any temperature that the paper tried, unless one foreign solid stayed favoured. The figures are rev-vdW-DF2's. Its new cases are too few for a pass. Of 6 processes that grew the metal, it grew it in 3, but all of those are just old cases with one more dose. In 6 that grew an oxide or a nitride, it grew no metal, but nothing else either. For 7 precursors, its temperatures of decomposition were a mean 219 K from the published ones (42% of the absolute temperature; +162 K with its sign), or 120 K (23%; +40 K) if their carbon can become graphite, against 85 K for guessing their median. Many of the published ones are only upper bounds, and one is disputed. On the old cases, which are no test of the changes, it grew the metal in 19 of the 24 that did (RPBE in 4, and rev-vdW-DF2 in 2 if every adsorbate crowds every other), and wrongly in 3 of the 11 that didn't. It was off by 78 K (16%; +58 K) in 18 lowest reported temperatures of growth, against 47 K for guessing, and by 267 K (50%; +255 K) in 8 of decomposition, or 126 K (24%; +37 K) with graphite, against 86 K. Temperatures outside 50 to 650 °C count as those ends, and without graphite 9 of the 15 precursors didn't decompose below 650 °C. Most of the processes that grew the metal burn the ligands of Ru, Rh or Ir, and none confirms the model's growth from a chloride, or of a silicide or an aluminide.", "Against the tabulated enthalpies of 26 whole reactions of 12 precursors (halides, carbonyls and RuO₄), for each molecule of precursor, the mean absolute error was 1.57 eV (47% of the mean size) in rev-vdW-DF2, 1.59 (47%) in r²SCAN+rVV10, 1.94 (57%) in optB88-vdW and 1.76 (52%) in RPBE. Every one was too far uphill in every method, so the methods' spread doesn't show this error. VASP repeated three of them in all but RPBE, and was a further 0.05 to 0.36 eV uphill (2% to 13% of the error). In rev-vdW-DF2, 93 differences between them of over 0.3 eV (5.1 on average) were 15% off, and 95% had the right sign. So rev-vdW-DF2 missed our pass mark (0.5 eV and 15%). For 3 that burn two precursors' ligands, the mean absolute error was 5.53 eV (8.9% of the mean size) in rev-vdW-DF2, 4.46 (7.1%) in r²SCAN+rVV10, 5.67 (9.1%) in optB88-vdW and 4.88 (7.8%) in RPBE. So rev-vdW-DF2 missed our pass mark (the same).", "Against 15 barriers of small molecules on Ru, Rh, Ir and NiAl, derived from measurements (three are those of functionals that match molecular beams, one of them RPBE), the mean absolute error was 0.41 eV (46% of the mean size) in rev-vdW-DF2, 0.50 (55%) in r²SCAN+rVV10, 0.35 (39%) in optB88-vdW and 0.16 (18%) in RPBE. On average rev-vdW-DF2 put the 7 from the gas 0.56 eV (77%) too low, the 5 splittings on the surface 0.29 eV (31%) too low and the 3 recombinations 0.28 eV (22%) too high. In rev-vdW-DF2, 29 differences between them of over 0.2 eV (0.87 on average) were 58% off, and 86% had the right sign. So rev-vdW-DF2 missed our pass mark (0.2 eV and 25%, with differences under 50% off and 85% right in sign). RPBE met it. Trends between faces are barely tested. No measured case had a halogen, a precursor or a large ligand, or was on Mo or a silicide.", "Against 9 binding energies of H, O and small molecules on Ru, Rh and Ir, derived from measurements, the mean absolute error was 0.33 eV (29% of the mean size) in rev-vdW-DF2, 0.49 (43%) in r²SCAN+rVV10, 0.33 (29%) in optB88-vdW and 0.29 (25%) in RPBE. In rev-vdW-DF2, all of them were too strong. RPBE's error is mostly that of NH₃ and two alkanes, which it binds too weakly or not at all. In rev-vdW-DF2, 7 differences between them of over 0.2 eV (0.61 on average) were 25% off, and 100% had the right sign. So rev-vdW-DF2 missed our pass mark (0.2 eV and 25%, with differences under 50% off and 85% right in sign). Trends between faces are barely tested. No measured case had a halogen, a precursor or a large ligand, or was on Mo or a compound."], "this_network": {"fragments": 84, "steps": {"with a saddle": 147, "with no saddle on their lowest proposed path": 3, "with an estimated top": 2}, "layers": 12}, "how_steps_are_given": "Each functional's list is the reaction energy and the barrier (electronic, in eV), and log10 of the rate constant per second at 200, 300 and 400 °C. All are for the bare face, and count from reactants that lie apart, so crowding changes them. A rate is the constant times each reactant's coverage, and a landing's is for one site at its dose's pressure. The bonds and the prefactor are rev-vdW-DF2's, and the prefactor goes with the electronic barrier at 300 °C. The lists of fastest steps rank only scissions, chosen transfers and desorption, and not additions or most other reverse steps, which may be faster.", "cycle": {"simulation": "rev-vdW-DF2's at 275 °C", "outcome": "self-limited growth", "its last cycle's balance for each Ru atom, to two figures, without traces but with side reactions, which an endless supply of gas can make huge": "Ru(C6H6)(chd)(g) + 1.5e+06 O3(g) + 0.49 H2(g) → Ru(s) + 0.35 chd(g) + 1.4 C6H6(g) + 1.6 CO2(g) + 2.3e+06 O2(g) + 1.9 H2O(g)", "route": "One closed route along that cycle's net flows, for one unit of Ru. Others run beside it, so its net reaction needn't be the balance. On balance this route takes up no H2.", "net": {"reaction": "Ru(C6H6)(chd)(g) + 1/3 O3(g) → Ru(s) + 2 C6H6(g) + H2O(g)", "electronic energy, and free energy at 200, 300 and 400 °C with each gas at 1 bar, in eV": {"rev-vdW-DF2": [-3.9, -5.11, -5.36, -5.6], "r²SCAN+rVV10": [-3.97, -5.18, -5.42, -5.67], "optB88-vdW": [-4.01, -5.23, -5.47, -5.71], "RPBE": [-4.19, -5.4, -5.64, -5.88]}, "agreement": "The functionals agree on the sign at 300 °C, where they differ by up to 0.28 eV, or 5% of its mean size.", "by_other_methods": {"about": "Enthalpy at 298 K, partly from measurement. The gases and the solid's free atoms are in each method, in Gaussians, with rev-vdW-DF2's vibrations. The atoms condense by their elements' measured enthalpies of sublimation (CRC Handbook, 2000), and a compound forms from its elements in rev-vdW-DF2. It has no spin–orbit coupling, whose lowering of a heavy atom would put deposition further downhill. No rate or simulation uses it. Against the tabulated enthalpies of 12 reductions of gaseous halides and oxides by H₂, the mean absolute error was 0.46 eV (20% of the mean size) in ωB97M-V, 0.55 (23%) in ωB97M(2) and 0.35 (15%) in CCSD(T). So ωB97M-V missed our pass mark (0.5 eV and 15%). On the 26 reactions by which the slabs' methods were checked, the mean absolute error was 0.72 eV (21% of the mean size) in ωB97M-V, 0.85 (25%) in ωB97M(2) and 0.32 (9.4%) in CCSD(T). On the 3 that burn ligands, the mean absolute error was 1.68 eV (2.7% of the mean size) in ωB97M-V, 1.68 (2.7%) in ωB97M(2) and 0.32 (2.1%) in CCSD(T) (on the 1 that gave a value). No scored case had Rh or Ir.", "enthalpy_at_25_°C_eV": {"CCSD(T)": -3.86, "ωB97M-V": -4.55, "ωB97M(2)": -3.56}}}, "doses": [{"dose": "Ru(C6H6)(chd)", "sum": "Ru(C6H6)(chd)(g) → Ru(s) + 2 C6H6(g) + H2(g)", "steps": [{"step": "Ru(C6H6)(chd)(g) → Ru(C6H6)(chd)*", "rev-vdW-DF2": [-4.08, 0.0, 3.7, 3.7, 3.6], "r²SCAN+rVV10": [-4.68, 0.0, 3.7, 3.7, 3.6], "optB88-vdW": [-3.79, 0.0, 3.7, 3.7, 3.6], "RPBE": [-1.02, 0.0, 3.7, 3.7, 3.6]}, {"step": "Ru(C6H6)(chd)* → Ru(chd)* + C6H6*", "note": "Its lowest proposed path had no saddle. Any further barrier is the height of a pose on that path over the lowest one.", "rev-vdW-DF2": [-1.95, 12.1, 12.4, 12.5], "r²SCAN+rVV10": [-2.04, 0.22, 11.1, 11.5, 11.8], "optB88-vdW": [-2.05, 0.0, 13.0, 13.1, 13.1], "RPBE": [-2.18, 0.0, 13.0, 13.1, 13.1], "log10_prefactor": 13.4}, {"step": "Ru(chd)* → Ru(cyclo[CH2CHCHCHCHCH])* + H*", "rev-vdW-DF2": [-0.43, 0.28, 10.6, 11.0, 11.3], "r²SCAN+rVV10": [-0.45, 0.31, 10.3, 10.7, 11.1], "optB88-vdW": [-0.43, 0.3, 10.3, 10.8, 11.1], "RPBE": [-0.41, 0.3, 10.4, 10.8, 11.1], "bonds_at_the_saddle": "C–H 1.40 Å", "log10_prefactor": 13.4}, {"step": "Ru(cyclo[CH2CHCHCHCHCH])* → Ru* + cyclo[CH2CHCHCHCHCH]*", "note": "Its top is the highest of several saddles.", "rev-vdW-DF2": [0.04, 1.11, 1.4, 3.4, 4.7], "r²SCAN+rVV10": [0.03, 1.23, 0.2, 2.4, 3.9], "optB88-vdW": [0.03, 1.13, 1.3, 3.3, 4.6], "RPBE": [0.06, 1.47, -2.4, 0.2, 2.1], "bonds_at_the_saddle": "Ru–C 3.00 Å", "log10_prefactor": 13.1}, {"step": "cyclo[CH2CHCHCHCHCH]* → C6H6* + H*", "rev-vdW-DF2": [-0.55, 0.32, 10.6, 10.9, 11.2], "r²SCAN+rVV10": [-0.59, 0.34, 10.3, 10.7, 11.0], "optB88-vdW": [-0.48, 0.42, 9.5, 10.0, 10.5], "RPBE": [-0.33, 0.55, 8.1, 8.9, 9.5], "bonds_at_the_saddle": "C–H 1.42 Å", "log10_prefactor": 13.7}, {"step": "C6H6* → C6H6(g)", "times": "2", "rev-vdW-DF2": [2.53, 2.53, -10.4, -5.7, -2.5], "r²SCAN+rVV10": [2.88, 2.88, -14.1, -8.8, -5.1], "optB88-vdW": [2.37, 2.37, -8.6, -4.2, -1.2], "RPBE": [0.93, 0.93, 6.7, 8.4, 9.5], "log10_prefactor": 16.6}, {"step": "2 H* → H2*, with no saddle by assumption", "note": "Many starts of H2* fell apart as they relaxed on the learned potential PET-MAD, so the simulation lets it split and rejoin with no saddle, beside any path that has one. DFT didn't test that.", "reaction_energy_eV": {"rev-vdW-DF2": 0.68, "r²SCAN+rVV10": 0.75, "optB88-vdW": 0.67, "RPBE": 0.64}}, {"step": "H2* → H2(g)", "rev-vdW-DF2": [0.61, 0.61, 7.9, 9.0, 9.7], "r²SCAN+rVV10": [0.76, 0.76, 6.3, 7.6, 8.5], "optB88-vdW": [0.55, 0.55, 8.5, 9.5, 10.1], "RPBE": [0.41, 0.41, 10.0, 10.7, 11.1], "log10_prefactor": 14.3}, {"step": "Ru* → Ru(s)", "reaction_energy_eV": {"rev-vdW-DF2": -0.42, "r²SCAN+rVV10": -0.42, "optB88-vdW": -0.39, "RPBE": -0.36}}]}, {"dose": "O3", "sum": "1/3 O3(g) → O*", "steps": [{"step": "O3(g) → O3*", "times": "1/3", "rev-vdW-DF2": [-4.0, 0.0, 5.1, 5.0, 5.0], "r²SCAN+rVV10": [-4.37, 0.0, 5.1, 5.0, 5.0], "optB88-vdW": [-4.08, 0.0, 5.1, 5.0, 5.0], "RPBE": [-3.33, 0.0, 5.1, 5.0, 5.0]}, {"step": "O3* → O2* + O*, with no saddle by assumption", "times": "1/3", "note": "Many starts of O3* fell apart as they relaxed on the learned potential PET-MAD, so the simulation lets it split and rejoin with no saddle, beside any path that has one. DFT didn't test that.", "reaction_energy_eV": {"rev-vdW-DF2": -3.34, "r²SCAN+rVV10": -3.54, "optB88-vdW": -3.36, "RPBE": -3.2}}, {"step": "O2* → 2 O*, with no saddle by assumption", "times": "1/3", "note": "Many starts of O2* fell apart as they relaxed on the learned potential PET-MAD, so the simulation lets it split and rejoin with no saddle, beside any path that has one. DFT didn't test that.", "reaction_energy_eV": {"rev-vdW-DF2": -3.57, "r²SCAN+rVV10": -3.83, "optB88-vdW": -3.57, "RPBE": -3.41}}]}, {"dose": "H2", "sum": "H2(g) + O* → H2O(g)", "steps": [{"step": "H2(g) → H2*", "rev-vdW-DF2": [-0.61, 0.0, 5.8, 5.7, 5.7], "r²SCAN+rVV10": [-0.76, 0.0, 5.8, 5.7, 5.7], "optB88-vdW": [-0.55, 0.0, 5.8, 5.7, 5.7], "RPBE": [-0.41, 0.0, 5.8, 5.7, 5.7]}, {"step": "H2* → 2 H*, with no saddle by assumption", "note": "Many starts of H2* fell apart as they relaxed on the learned potential PET-MAD, so the simulation lets it split and rejoin with no saddle, beside any path that has one. DFT didn't test that.", "reaction_energy_eV": {"rev-vdW-DF2": -0.68, "r²SCAN+rVV10": -0.75, "optB88-vdW": -0.67, "RPBE": -0.64}}, {"step": "H* + O* → OH*", "rev-vdW-DF2": [0.39, 1.27, 0.4, 2.7, 4.3], "r²SCAN+rVV10": [0.43, 1.38, -0.8, 1.6, 3.4], "optB88-vdW": [0.38, 1.32, -0.2, 2.2, 3.9], "RPBE": [0.34, 1.34, -0.4, 2.0, 3.7], "bonds_at_the_saddle": "O–H 1.42 Å", "log10_prefactor": 13.8}, {"step": "OH* + H* → H2O*", "rev-vdW-DF2": [0.83, 1.33, -0.3, 2.0, 3.7], "r²SCAN+rVV10": [0.91, 1.45, -1.6, 1.0, 2.8], "optB88-vdW": [0.84, 1.39, -0.9, 1.5, 3.3], "RPBE": [0.77, 1.46, -1.8, 0.8, 2.7], "bonds_at_the_saddle": "O–H 1.33 Å", "log10_prefactor": 13.7}, {"step": "H2O* → H2O(g)", "rev-vdW-DF2": [0.84, 0.84, 6.6, 8.0, 9.0], "r²SCAN+rVV10": [1.0, 1.0, 4.9, 6.6, 7.8], "optB88-vdW": [0.83, 0.83, 6.7, 8.1, 9.0], "RPBE": [0.41, 0.41, 11.2, 11.8, 12.2], "log10_prefactor": 15.4}]}]}, "competing_reactions": {"fastest_steps_of_each_reactant_and_ligand": {"Ru(C6H6)(chd)*": [{"step": "Ru(C6H6)(chd)* → Ru(chd)* + C6H6*", "values": "as above"}, {"step": "Ru(C6H6)(chd)* → Ru(cyclo[CCHCHCHCHCH])(chd)* + H*", "rev-vdW-DF2": [-1.94, 0.24, 11.7, 12.0, 12.2], "r²SCAN+rVV10": [-2.05, 0.24, 11.6, 11.9, 12.1], "optB88-vdW": [-1.95, 0.28, 11.2, 11.6, 11.8], "RPBE": [-1.9, 0.28, 11.2, 11.6, 11.8], "bonds_at_the_saddle": "C–H 1.56 Å", "log10_prefactor": 14.0}, {"step": "Ru(C6H6)(chd)* → Ru(C6H6)* + chd*", "note": "Its top is the highest of several saddles.", "rev-vdW-DF2": [-2.12, 0.35, 9.8, 10.3, 10.7], "r²SCAN+rVV10": [-2.17, 0.41, 9.0, 9.7, 10.2], "optB88-vdW": [-2.32, 0.22, 11.1, 11.4, 11.6], "RPBE": [-2.54, 0.39, 9.3, 10.0, 10.4], "bonds_at_the_saddle": "Ru–C 2.94 Å", "log10_prefactor": 13.3}, {"step": "Ru(C6H6)(chd)* → Ru(C6H6)(chd)(g)", "rev-vdW-DF2": [4.08, 4.08, -25.9, -18.1, -12.7], "r²SCAN+rVV10": [4.68, 4.68, -32.3, -23.5, -17.3], "optB88-vdW": [3.79, 3.79, -22.8, -15.6, -10.6], "RPBE": [1.02, 1.02, 6.6, 8.7, 10.1], "log10_prefactor": 17.7}], "O3*": [{"step": "O3* → O2* + O*, with no saddle by assumption", "values": "as above"}, {"step": "O3* → O2* + O*", "note": "Its lowest proposed path had no saddle. Any further barrier is the height of a pose on that path over the lowest one. In DFT further bonds parted beyond its top.", "rev-vdW-DF2": [-3.34, 10.1, 10.5, 10.7], "r²SCAN+rVV10": [-3.54, 10.0, 10.4, 10.7], "optB88-vdW": [-3.36, 0.18, 10.1, 10.5, 10.7], "RPBE": [-3.2, 0.33, 8.5, 9.2, 9.6], "log10_prefactor": 12.1}, {"step": "O3* → O3(g)", "rev-vdW-DF2": [4.0, 4.0, -26.2, -18.9, -13.8], "r²SCAN+rVV10": [4.37, 4.37, -30.1, -22.1, -16.5], "optB88-vdW": [4.08, 4.08, -27.0, -19.5, -14.3], "RPBE": [3.33, 3.33, -19.0, -13.0, -8.7], "log10_prefactor": 16.3}], "H2*": [{"step": "H2* → 2 H*, with no saddle by assumption", "values": "as above"}, {"step": "H2* → 2 H*", "rev-vdW-DF2": [-0.68, 0.11, 12.3, 12.5, 12.6], "r²SCAN+rVV10": [-0.75, 0.07, 12.7, 12.8, 12.8], "optB88-vdW": [-0.67, 12.1, 12.3, 12.4], "RPBE": [-0.64, 0.13, 12.1, 12.2, 12.4], "bonds_at_the_saddle": "H–H 1.23 Å", "log10_prefactor": 13.4}, {"step": "H2* → H2(g)", "values": "as above"}], "chd*": [{"step": "chd* → cyclo[CH2CHCHCHCHCH]* + H*", "rev-vdW-DF2": [-0.41, 0.24, 11.3, 11.6, 11.7], "r²SCAN+rVV10": [-0.49, 0.23, 11.4, 11.6, 11.8], "optB88-vdW": [-0.36, 0.32, 10.4, 10.8, 11.1], "RPBE": [-0.31, 0.35, 10.1, 10.6, 10.9], "bonds_at_the_saddle": "C–H 1.44 Å", "log10_prefactor": 13.6}, {"step": "chd* → chd(g)", "rev-vdW-DF2": [3.05, 3.05, -14.5, -8.9, -5.0], "r²SCAN+rVV10": [3.44, 3.44, -18.6, -12.3, -7.9], "optB88-vdW": [2.97, 2.97, -13.6, -8.1, -4.4], "RPBE": [1.6, 1.6, 0.9, 3.8, 5.8], "log10_prefactor": 17.9}], "C6H6*": [{"step": "C6H6* → cyclo[CCHCHCHCHCH]* + H*", "rev-vdW-DF2": [-0.25, 0.43, 9.5, 10.1, 10.5], "r²SCAN+rVV10": [-0.39, 0.34, 10.5, 10.9, 11.1], "optB88-vdW": [-0.13, 0.57, 8.1, 8.9, 9.4], "RPBE": [0.03, 0.72, 6.5, 7.5, 8.3], "bonds_at_the_saddle": "C–H 1.51 Å", "log10_prefactor": 13.9}, {"step": "C6H6* + O* → cyclo[CCHCHCHCHCH]* + OH*", "rev-vdW-DF2": [0.14, 1.42, -0.8, 1.5, 3.2], "r²SCAN+rVV10": [0.04, 1.46, -1.2, 1.2, 2.9], "optB88-vdW": [0.24, 1.53, -2.1, 0.5, 2.3], "RPBE": [0.36, 1.69, -3.7, -0.9, 1.1], "bonds_at_the_saddle": "C–H 1.46 Å, H–O 1.17 Å", "log10_prefactor": 14.0}, {"step": "C6H6* → C6H6(g)", "values": "as above"}]}, "the_precursor_alone": {"about": "One dose and purge of the precursor on the clean face at 400 °C, in rev-vdW-DF2's simulation.", "gases_given_off_less_taken_up_per_nm2": {"C6H6(g)": 120, "H2(g)": 65, "Ru(C6H6)(chd)(g)": -63, "chd(g)": 6.6}, "left_on_each_nm2": {"C2*": 8.5, "CHCHC*": 0.096}, "one_of_its_routes": "Ru(C6H6)(chd)(g) → Ru(s) + 2 C6H6(g) + H2(g)", "steps": [{"step": "Ru(C6H6)(chd)(g) → Ru(C6H6)(chd)*", "values": "as above"}, {"step": "Ru(C6H6)(chd)* → Ru(chd)* + C6H6*", "values": "as above"}, {"step": "Ru(chd)* → Ru(cyclo[CH2CHCHCHCHCH])* + H*", "values": "as above"}, {"step": "Ru(cyclo[CH2CHCHCHCHCH])* → Ru* + cyclo[CH2CHCHCHCHCH]*", "values": "as above"}, {"step": "cyclo[CH2CHCHCHCHCH]* → C6H6* + H*", "values": "as above"}, {"step": "C6H6* → C6H6(g)", "times": "2", "values": "as above"}, {"step": "2 H* → H2*, with no saddle by assumption", "values": "as above"}, {"step": "H2* → H2(g)", "values": "as above"}, {"step": "Ru* → Ru(s)", "values": "as above"}]}, "by_thermodynamics": {"about": "Each reactant's most favourable overall reaction by itself or with the film, whatever its rate, among the calculated solids and this network's gases, by rev-vdW-DF2's free energy at 300 °C.", "Ru(C6H6)(chd)": {"reaction": "Ru(C6H6)(chd)(g) → Ru(s) + 17/2 C(s) + 7/2 CH4(g)", "electronic energy, and free energy at 200, 300 and 400 °C with each gas at 1 bar, in eV": {"rev-vdW-DF2": [-5.39, -7.0, -7.3, -7.58], "r²SCAN+rVV10": [-5.57, -7.17, -7.47, -7.75], "optB88-vdW": [-5.54, -7.15, -7.45, -7.73], "RPBE": [-4.44, -6.05, -6.35, -6.63]}, "agreement": "The functionals agree on the sign at 300 °C, where they differ by up to 1.12 eV, or 16% of its mean size."}, "O3": {"reaction": "3/2 Ru(s) + O3(g) → 3/2 RuO2(s)", "electronic energy, and free energy at 200, 300 and 400 °C with each gas at 1 bar, in eV": {"rev-vdW-DF2": [-6.59, -5.51, -5.3, -5.09], "r²SCAN+rVV10": [-7.4, -6.32, -6.11, -5.9], "optB88-vdW": [-7.05, -5.96, -5.75, -5.54], "RPBE": [-5.23, -4.15, -3.94, -3.73]}, "agreement": "The functionals agree on the sign at 300 °C, where they differ by up to 2.17 eV, or 41% of its mean size."}, "H2": "none"}, "decomposition_in_the_gas": {"method": "Single points in Gaussian bases in our DFT code, on PBE0-D3(BJ) structures, for the single steps that a search with the learned potential OrbMol-v2 found likeliest. Saddles have transition-state theory's rates, and bonds that break without one a ceiling, from rejoining at every collision. The rates are for 10 Pa of the vapour in 100 Pa of N2, and are forward ones alone, so less is lost where the products rejoin. Surfaces, chains and routes of several steps aren't counted, and can be far faster. Against 5 measured rates of silanes' and aluminium alkyls' eliminations at high pressure, the rates were off by a mean factor of 18.1 in ωB97M-V, 19.8 in PBE0-D3(BJ) and 86.0 in r²SCAN-D4. As free-energy barriers, in ωB97M-V, 8 differences between them of over 0.2 eV (0.68 on average) were 29% off, and 100% had the right sign. So ωB97M-V missed our pass mark (tenfold, with differences under 50% off and 85% right in sign). No transition metal's rate was checked, nor the slowing at low pressure. These rates aren't in the simulation.", "Ru(C6H6)(chd)": {"fastest_at_400_°C": "Ru(C6H6)(chd) → Ru(chd) + C6H6", "doubts": ["A cyclic diene can pass its hydrogens to the metal and on to another ligand, or lose them as H2, in several steps, which the total lacks.", "Some of these results are doubtful; see the notes after them."], "log10 of a ceiling on the calculated channels' forward rate per second at 200, 300 and 400 °C": {"ωB97M-V": [-14.0, -8.3, -4.3], "PBE0-D3(BJ)": [-14.0, -8.3, -4.3], "r²SCAN-D4": [-15.0, -9.1, -5.0], "ωB97M(2)": [-20.2, -13.4, -8.6], "CCSD(T)": [-17.6, -11.3, -6.8]}, "notes_on_the_results": {"doubts": ["ωB97M-V's energy of Ru(C6H6)(chd) → Ru(chd) + C6H6 is 33 kJ/mol below CCSD(T)'s 338 (both electronic), so the main value is unsure.", "The energy of Ru(C6H6)(chd) → Ru(chd) + C6H6 by ωB97M(2) lies 47 kJ/mol outside the other functionals' 305 to 314 (all electronic). Either side may be wrong."]}}, "O3": {"fastest_at_400_°C": "O3 → O2 + O", "log10 of a ceiling on the calculated channels' forward rate per second at 200, 300 and 400 °C": {"ωB97M-V": [0.5, 1.8, 2.7], "PBE0-D3(BJ)": [0.5, 1.8, 2.7], "r²SCAN-D4": [-1.4, 0.2, 1.4], "ωB97M(2)": [0.3, 1.6, 2.5], "CCSD(T)": [-1.6, 0.1, 1.3]}}, "H2": {"fastest_at_400_°C": "H2 → 2 H", "log10 of a ceiling on the calculated channels' forward rate per second at 200, 300 and 400 °C": {"ωB97M-V": [-39.8, -31.6, -25.8], "PBE0-D3(BJ)": [-38.0, -30.1, -24.5], "r²SCAN-D4": [-39.4, -31.3, -25.6], "ωB97M(2)": [-39.8, -31.6, -25.8], "CCSD(T)": [-40.2, -31.9, -26.1]}}}}, "simulated_growth": {"about": "Simulated every 25 °C. Growth is the metal's atoms a nm² in the last cycle, and counts from 0.15. It's unlimited, as in chemical vapour deposition, if it's over 30 or if a dose of the precursor by itself still deposits over a quarter as much after 200 to 1,900 s of it, on the shared steps, which lack any traps or routes that this cycle's add. That deposit may then still be changing, by tenfold or more. What one reactant deposits otherwise is named at about that share, and etching is a net loss of the metal. Such rates assume an endless supply of gas. Self-limited growth needn't be saturated, since the cycle may clear the residues that stop a reactant by itself. A window is where growth is self-limited, the metal's share of the deposit is within 9 at.% of the film's, the precursor doesn't go on depositing with its residues, and no foreign solid is named. One is named only if it's favoured at the end of every dose (in unlimited growth, of the precursor's), among the elements and the incomplete set of compounds, nearly all binary, that were calculated. The face also has to hold over one atom a nm² of each of its foreign elements, even if only in whole ligands, so a solid may be favoured within a window too. Of several, the one that gains most for each of its atoms is named, though another may be more stable. Where the cycles swing, and no solid passes that test in all of them, one that passes it in over half of them is named. Wherever growth passed those tests as self-limited, up to five cycles were also run with the precursor's dose 100 times as long, and likewise with that of any co-reactant with Al or Zn. The precursor's part of a deposit is its metal, and that co-reactant's is all the rest. Unless that part was then under 4.5 atoms a nm², or under 7.5 times the usual growth, whole runs followed with the dose 10 and 100 times as long, and one that swings gives its mean. A rise from one length to the next is steep if each usual dose's length adds over 0.15 atoms a nm², and over a quarter of the usual growth. Growth doesn't count as self-limited where that part passes 45 atoms a nm² (80 for the precursor on a metal, with a co-reactant of Si or B, or with one of Al or Zn where the precursor alone deposits under 0.15) with or after a steep rise, even if it then levels off. Where the hundredfold dose gave under 45, but over 13.5 and over 22.5 times the usual growth, a dose 1,000 times as long was run too, which counts only if its own rise is steep. All those runs start from the clean face, which a longer dose can poison sooner, so a rise can be missed. The amounts are given up to 400 °C, and not for the further runs. All four functionals put every checked deposition from a halide, a carbonyl or RuO4 too far uphill, by about half of its enthalpy's mean size, so a lack of growth, or etching, may be false even where they agree.", "doubt": "At 250 °C in RPBE the deposit rises in step with the precursor's dose, though the precursor alone deposits almost nothing. That run has only the shared steps, and may crowd the precursor's own O, N or Si differently, so either result may be false. In the model all sites are alike, and each fragment and top has the best place that was found, so on this face every site can act as the step's edge, and the terraces have no paths of their own. As the precursor lands, a ligand already lets go of much of its hold on the metal, so its binding includes that, and its first barriers aren't those of the whole molecule. Whether a search finds such a form is partly chance, and can make similar precursors' binding differ by over 2 eV. The precursor's carbon has no sink in the model's main runs, so any that stays shuts the face, and limits the growth by assumption. A lack of deposition by the precursor alone, or a window's upper end, is therefore no sign that it's stable. In the other limit, if its carbon can also become graphite with no barrier, which may be too easy, the precursor alone first goes on depositing at 300 °C in rev-vdW-DF2. Only bare C atoms and chains become graphite, so any other fragments can jam the face, and delay that by over 100 K. RuO2 or RuO3 leaves as fast as its vapour pressure in the model allows at 550 to 650 °C in rev-vdW-DF2; 600 to 650 °C in r²SCAN+rVV10; 525 to 650 °C in optB88-vdW; 400 to 600 °C in RPBE. That rate is an upper bound, and the pressure can be several powers of ten off, so any etching, onset or end of growth there is unsure. Growth counts as self-limited at 475 to 500 °C in rev-vdW-DF2; 500 to 550 °C in r²SCAN+rVV10; 275 to 300 and 400 to 500 °C in optB88-vdW, though it's unlimited at a lower temperature. Only thresholds tell the two apart, so it may still rise in step with the dose. At 250 °C in rev-vdW-DF2; 300 °C in r²SCAN+rVV10; 275 °C in optB88-vdW the cycles don't settle, but swing, and their mean is given. Such swings need the model's uniform layer, and may not be real. Up to 400 °C the film is etched as RuO4 in only some functionals (275 to 400 °C in RPBE), so that may be their error. Whether rev-vdW-DF2 has a window rests on which adsorbates are assumed to crowd each other.", "rev-vdW-DF2": {"outcomes": {"50 to 225 °C": "no growth of Ru", "250 to 300 °C": "self-limited growth", "325 to 450 °C": "unlimited growth, with solid C favoured", "475 to 500 °C": "self-limited growth", "525 to 650 °C": "etching"}, "°C": [100, 150, 200, 250, 300, 350, 400], "Ru in a cycle": [0, 0, 0, 0.77, 22, 81, 63], "Ru from the precursor alone, with no sink for its carbon": [0, 0, 0, 0, 0, 0, 0], "Ru from the precursor alone, if its residues can form solids, and its carbon graphite, with no barrier": [0, 0, 0, 0, 1.0, 81, 66], "where_the_layer_swings_from_cycle_to_cycle_so_that_the_last_ones'_mean_is_given": "250 °C", "C left in broken ligands by its first dose": [12, 17, 17, 17, 17, 17, 17], "at_225_°C_where_the_cycles_give_no_growth": {"left_on_each_nm2": {"CHCHC*": 5.6, "O*": 1.6}, "most_limiting_step": "CHCHC* → CHC* + CH*, in the dose and purge of H2. Its barrier on the bare face is 1.29 eV. Made ten times faster both ways, it raises the growth a few cycles later from 0.002 to 0.023, the most of 31 tried that pile up no residue. Over the last 20 of 200 more cycles the mean growth is 1 with that haste, and 0.002 without."}}, "r²SCAN+rVV10": {"outcomes": {"50 to 275 °C": "no growth of Ru", "300 to 350 °C": "self-limited growth", "375 to 475 °C": "unlimited growth, with solid C favoured", "500 to 550 °C": "self-limited growth", "575 to 650 °C": "etching"}, "°C": [100, 150, 200, 250, 300, 350, 400], "Ru in a cycle": [0, 0, 0, 0, 2.8, 22, 44], "Ru from the precursor alone, with no sink for its carbon": [0, 0, 0, 0, 0, 0, 0], "Ru from the precursor alone, if its residues can form solids, and its carbon graphite, with no barrier": [0, 0, 0, 0, 0, 0.58, 42], "still_changing_in_the_last_cycle": "50 to 75 °C", "earlier_cycles_that_did_grow_where_the_last_doesn't,_if_ten_or_more": {"50 °C": 93}, "where_the_layer_swings_from_cycle_to_cycle_so_that_the_last_ones'_mean_is_given": "300 °C", "C left in broken ligands by its first dose": [9.8, 16, 17, 17, 17, 17, 17], "at_275_°C_where_the_cycles_give_no_growth": {"left_on_each_nm2": {"CHCHC*": 5.6, "O*": 1.2, "H*": 0.15}, "most_limiting_step": "CHCHC* → CHC* + CH*, in the dose and purge of H2. Its barrier on the bare face is 1.35 eV. Made ten times faster both ways, it raises the growth a few cycles later from 0.0025 to 0.59, the most of 33 tried that pile up no residue. Over the last 20 of 200 more cycles the mean growth is 3.2 with that haste, and 0.0025 without."}}, "optB88-vdW": {"outcomes": {"50 °C": "unlimited growth", "75 to 250 °C": "no growth of Ru", "275 to 300 °C": "self-limited growth", "325 to 375 °C": "unlimited growth, with solid C favoured", "400 to 500 °C": "self-limited growth", "525 to 650 °C": "etching"}, "°C": [100, 150, 200, 250, 300, 350, 400], "Ru in a cycle": [0, 0, 0, 0.011, 14, 52, 29], "Ru from the precursor alone, with no sink for its carbon": [0, 0, 0, 0, 0, 0, 0], "Ru from the precursor alone, if its residues can form solids, and its carbon graphite, with no barrier": [0, 0, 0, 0, 0.17, 51, 31], "where_the_layer_swings_from_cycle_to_cycle_so_that_the_last_ones'_mean_is_given": "275 °C", "C left in broken ligands by its first dose": [11, 17, 17, 17, 17, 17, 17]}, "RPBE": {"outcomes": {"50 °C": "no growth of Ru, with solid RuO2 favoured", "75 to 225 °C": "self-limited growth", "250 °C": "growth; the deposit rises steeply with a longer dose of Ru(C6H6)(chd), to several layers", "275 to 650 °C": "etching"}, "°C": [100, 150, 200, 250, 300, 350, 400], "Ru in a cycle": [11, 1.9, 2.2, 3.2, -150, -2800, -22000], "Ru from the precursor alone, with no sink for its carbon": [0, 0.01, 0.1, 0, 0, 0, 0], "Ru from the precursor alone, if its residues can form solids, and its carbon graphite, with no barrier": [0, 0.01, 3.9, 23, 94, 120], "atoms a nm² in a cycle with longer doses of Ru(C6H6)(chd)": {"100 °C, where a longer dose's amounts are still changing": {"times as long": [1, 10, 100], "Ru": [11, 17, 21]}, "225 °C": {"times as long": [1, 10, 100], "Ru": [2.6, 7.6, 54]}, "250 °C": {"times as long": [1, 10, 100], "Ru": [3.2, 23, 190]}}, "still_changing_in_the_last_cycle": "100 °C", "C left in broken ligands by its first dose": [1.5, 1.9, 1.4, 1.4, 4.8, 11, 12], "at_50_°C_where_the_cycles_give_no_growth": {"left_on_each_nm2": {"O*": 13, "H*": 3.5, "RuO(chd)*": 2.2, "CHCHC*": 0.085}, "most_limiting_step": "H* + O* → OH*, in the dose and purge of H2. Its barrier on the bare face is 1.34 eV. Made ten times faster both ways, it raises the growth a few cycles later from 1.4e-05 to 0.025, the most of 11 tried that pile up no residue. Over the last 20 of 200 more cycles the mean growth is 0.025 with that haste, and 5.1e-06 without."}}, "rev-vdW-DF2, if every adsorbate crowds every other": {"50 to 225 °C": "no growth of Ru, with solid RuO2 favoured", "250 °C": "no growth of Ru", "275 to 300 °C": "self-limited growth, with solid C favoured", "325 to 450 °C": "unlimited growth, with solid C favoured", "475 to 500 °C": "self-limited growth", "525 to 650 °C": "etching"}}, "one_simulated_cycle": {"about": "Cycle 3 of rev-vdW-DF2's simulation at 275 °C, on each nm². Only the largest amounts are given.", "doses": [{"dose": "Ru(C6H6)(chd)", "gases_given_off_less_taken_up": {"C6H6(g)": 15, "Ru(C6H6)(chd)(g)": -11, "H2(g)": 9.7, "chd(g)": 3.7, "CO(g)": 0.0091}, "left_after_its_purge": {"CHCHC*": 5.6, "O*": 0.94}}, {"dose": "O3", "gases_given_off_less_taken_up": {"O2(g)": 24000000, "O3(g)": -16000000, "CO2(g)": 17, "H2O(g)": 5.6}, "left_after_its_purge": {"O*": 16}}, {"dose": "H2", "gases_given_off_less_taken_up": {"H2(g)": -15, "H2O(g)": 15}, "left_after_its_purge": {"O*": 0.95}}]}, "simulated_window_up_to_400_°C": {"rev-vdW-DF2": "250 to 300 °C", "r²SCAN+rVV10": "300 to 350 °C", "optB88-vdW": "275 to 300 and 400 °C", "RPBE": "75 to 225 °C", "agreement": "All have one, but no temperature is in all of them.", "rev-vdW-DF2, if every adsorbate crowds every other": "none", "what the precursor's own deposition leaves of each window if its carbon can also become graphite with no barrier": {"rev-vdW-DF2": "250 to 300 °C", "r²SCAN+rVV10": "300 to 350 °C", "optB88-vdW": "275 to 300 °C", "RPBE": "75 to 225 °C"}, "caveat": "Within rev-vdW-DF2's window, a long dose of the precursor by itself favours solid C. It might go on decomposing on that solid, which the model can't show, so a real window may end far lower.", "solids_within_a_cycle": "At 275 °C rev-vdW-DF2 favours solid C after Ru(C6H6)(chd), by 0.55 eV an atom; and RuO2 after O3, by 0.70 eV an atom. The model keeps such atoms on top, for another dose to remove, so a real film may be less pure, or that solid."}}